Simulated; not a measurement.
{"formula": "CeEu2TaO6", "space_group": "P2_1/c", "property": "band gap", "method": {"name": "HSE06, without phonons or spin–orbit coupling", "program": "our DFT code", "known_error": "In our tests on three rock-salt chalcogenides of divalent europium, HSE06's gap was 1 to 1.5 eV narrower than the measured one, and we have no test on its other compounds."}, "notes": ["With divalent europium this gap depends on the code: VASP's is usually about 0.3 eV narrower than our DFT code's.", "Spin–orbit coupling, which is left out, splits a partly filled f shell, and may change this gap markedly.", "The remaining notes are on the crystal's structure and ground state.", "r²SCAN can make the volume of a compound of divalent Eu 5% too small.", "r²SCAN puts europium's filled 4f states too high, so the real gap may be much wider than r²SCAN's.", "r²SCAN+U can choose the wrong magnetic order, or give one to a crystal that really has none."], "caution": "The crystal's structure or ground state is in some doubt; see the notes after the results.", "structure": {"cell": {"a": 5.823, "b": 6.029, "c": 10.151, "beta": 124.7}, "sites": [["Ce", "2a", 0, 0, 0], ["Eu", "4e", 0.2644, 0.0527, 0.7484], ["Ta", "2d", 0.5, 0, 0.5], ["O", "4e", 0.1652, 0.0425, 0.2741], ["O", "4e", 0.2759, 0.6823, 0.0529], ["O", "4e", 0.3883, 0.2254, 0.0636]], "relaxed_in": "r²SCAN+U (U = 1 eV on Ce)", "starting_structure": "a calculated one from the Open Quantum Materials Database"}, "values": {"band_gap_eV": 2.15, "gap_type": "direct", "valence_top_at": "Γ", "conduction_bottom_at": "Γ", "least_direct_gap_eV": 2.15, "band_gap_with_spin_orbit_eV": null, "sizes_of_the_largest_moments_within_atomic_spheres_μB": {"Eu": 6.74, "Ce": 0.94}}, "ground_state": {"method": "r²SCAN+U", "program": "our DFT code", "energy_above_hull_meV_per_atom": 20, "band_gap_eV": 0.65, "band_gap_with_spin_orbit_eV": 0.36, "magnetic_order": "ferromagnetic"}, "notes_on_the_results": {"notes": ["Both edges belong to the majority spin.", "HSE06 with spin–orbit coupling isn't set up here for magnets. The change that the coupling makes in r²SCAN+U would leave a gap of 1.86 eV, but what it does to this partly filled shell there needn't hold in HSE06.", "The remaining notes are on the crystal's structure and ground state.", "Learned potentials relaxed some other structures of this formula and put them higher, and DFT didn't calculate them, so one may still be lower.", "Going by its formulas, the lowest mixture of competing phases holds more trivalent Eu than the crystal does. r²SCAN binds that ion too weakly, and so puts the crystal too low against that mixture."]}, "run_times": {"this_property": ["Our DFT code, HSE06 single point with band energies (20 atoms, 24 k-points, bands at 6 k-points, spin-polarised): 9.3 min on 16 vCPUs (Intel Xeon)."]}}